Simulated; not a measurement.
{"formula": "C3H2AgN3O2", "space_group": "P2_1/c", "property": "relaxed structure and formation energy", "method": {"name": "r²SCAN+rVV10", "program": "dft", "known_error": "On molecular and organic crystals with hydrogen in our tests, none with a Hubbard U, it put 14 formation energies 0.1 eV per atom below their measured enthalpies, and made volumes 5% too small, on average. Its competing phases and elements may have used any of our builds. Put on one zero, their energies agreed within 0.13 meV per atom in nine of ten, but about one magnetic run in fifty ended in another state."}, "notes": ["The hull is built from a list of measured and predicted phases of these elements, in the same method. Most of those were relaxed by a learned potential and then loosely by DFT, which in a few left the potential's cell as it was.", "In our tests the cohesive energies of 22 transition metals missed by 0.4 eV per atom on average, and a compound carries its elements' errors in proportion.", "An organic compound can lie far above the hull and still keep, since its bonds change only over high barriers.", "The groups are judged by their atoms' distances, and leave out bonds to metals.", "A label such as C1 counts that element's sites, in the structure's order.", "The formation energy is relative to fcc Ag, graphite, O₂ molecules, N₂ molecules and H₂ molecules.", "Our list of phases has no other structure of this formula, so none was compared.", "r²SCAN+rVV10 puts Cu's and Ag's filled d levels too high, so such a compound's gap is typically 0.6 to 1.1 eV too narrow, and can close."], "values": {"formation_energy_eV_per_atom": -0.114, "energy_above_hull_meV_per_atom": 408, "cohesive_energy_eV_per_atom": 4.76, "band_gap_eV": 1.52, "gap_is_direct": false, "least_direct_gap_eV": 1.53, "density_g_per_cm3": 3.02, "volume_Å3_per_atom": 11.01, "magnetic_order": "none", "covalent_groups_of_non_metals_per_formula_unit": {"C3H2N3O2": 1}, "dimensions_of_bonding": 2, "is_polar": false, "nearest_neighbours_Å": {"N–H": 1.02, "C–N": 1.16, "C–O": 1.25, "O–N": 1.29, "Ag–N": 2.3}, "neighbours": {"Ag": "1 N at 2.30 Å, 5 O at 2.40 to 2.55 Å and 2 Ag at 3.08 Å [1 more N at 3.05 Å]", "C1": "1 O at 1.25 Å, 1 N at 1.33 Å and 1 C at 1.48 Å", "C2": "1 N at 1.32 Å and 2 C at 1.41 and 1.48 Å", "C3": "1 N at 1.16 Å and 1 C at 1.41 Å (N–C–C 178°)", "O1": "1 C at 1.25 Å and 3 Ag (1 at 2.44, 1 at 2.51 and 1 at 2.55 Å)", "O2": "1 N at 1.29 Å and 2 Ag at 2.40 and 2.52 Å", "N1": "1 O at 1.29 Å, 1 C at 1.32 Å (O–N–C 118°) and 1 Ag at 2.30 Å", "N2": "2 H at 1.02 Å (118° apart) and 1 C at 1.33 Å", "N3": "1 C at 1.16 Å", "H1": "1 N at 1.02 Å, facing 1 O at 2.00 Å (N–H···O 147°)", "H2": "1 N at 1.02 Å, facing 1 N at 2.00 Å (N–H···N 153°)"}, "lowest_mixture_of_other_formulas": [{"formula": "C3H3O3N3", "space_group": "C2/c", "share_of_atoms": 0.727, "formation_energy_eV_per_atom": -0.711, "structure_is_from": "the Materials Project"}, {"formula": "N2", "space_group": "P4_2/mnm", "share_of_atoms": 0.091, "formation_energy_eV_per_atom": -0.047, "structure_is_from": "the Materials Project"}, {"formula": "Ag", "share_of_atoms": 0.091}, {"formula": "C", "share_of_atoms": 0.091}], "energy_above_that_mixture_meV_per_atom": 408}, "measured": ["The calculation began from the structure of COD 7024350 (doi:10.1039/b915603h).", "Measured: volume 11.56 Å³/atom (120 K, diffraction)."], "structure": {"cell": {"a": 11.716, "b": 6.767, "c": 6.141, "beta": 95.77}, "sites": [["Ag", "4e", 0.0307, 0.2347, 0.401], ["C", "4e", 0.2172, 0.5677, 0.6811], ["C", "4e", 0.2402, 0.7172, 0.1876], ["C", "4e", 0.3521, 0.6375, 0.2141], ["O", "4e", 0.1155, 0.5085, 0.6539], ["O", "4e", 0.1661, 0.0889, 0.6735], ["N", "4e", 0.1497, 0.5997, 0.1676], ["N", "4e", 0.3054, 0.0557, 0.2049], ["N", "4e", 0.4423, 0.5659, 0.2356], ["H", "4e", 0.2875, 0.203, 0.1998], ["H", "4e", 0.3892, 0.0135, 0.2257]], "relaxed_in": "r²SCAN+rVV10", "before_relaxation": {"source": "a measured one from the Crystallography Open Database", "space_group": "P2_1/c", "cell": {"a": 11.735, "b": 6.831, "c": 6.376, "beta": 95.65}, "sites": [["Ag", "4e", 0.0351, 0.2362, 0.402], ["C", "4e", 0.2147, 0.5698, 0.6798], ["C", "4e", 0.2378, 0.7166, 0.1854], ["C", "4e", 0.3516, 0.6368, 0.2134], ["O", "4e", 0.1135, 0.5109, 0.6537], ["O", "4e", 0.1667, 0.0893, 0.6716], ["N", "4e", 0.1488, 0.5996, 0.1653], ["N", "4e", 0.3024, 0.0525, 0.203], ["N", "4e", 0.4429, 0.5737, 0.2364], ["H", "4e", 0.2907, 0.1768, 0.2003], ["H", "4e", 0.3712, 0.0077, 0.2208]]}}, "notes_on_the_results": {"notes": ["DFT reaches this structure both by itself and after a learned potential has taken the relaxation's first steps. No distortion of lower symmetry was looked for, except any that an order of spins or orbitals brings, so the crystal may be unstable against one.", "Through its 5 O, Ag shares edges with 3 Ag, and corners with 2 Ag (Ag–O–Ag 104°). That count leaves out C and N.", "The strongest bonds, judged by their lengths, form layers, and the shortest contact between those is N–H at 2.00 Å. Between atoms other than H it is N–N at 2.94 Å.", "The relaxed crystal is itself among the listed phases, and the Materials Project or the COD lists a sample in its space group.", "No moments survive from a start with parallel spins.", "The band gap is indirect, from a point near k = (0.25, 0, −0.23) to Γ. At their nearest, the two edges' k-points lie 0.26 Å⁻¹ apart. The least direct gap lies at Γ. Here k is in the reciprocal axes of the conventional cell."]}, "run_times": {"relaxation_and_ground_state": ["The learned potential PET-MAD, first guess at the structure, which DFT may not use (44 atoms): 36 s on 4 vCPUs (AMD EPYC).", "r²SCAN+rVV10 single point, 2 runs (44 atoms, spin-polarised): 13 s (18 k-points) and 13 s (24 k-points) on 16 vCPUs (AMD EPYC).", "r²SCAN+rVV10 relaxation, 4 runs (44 atoms): from 11 s (24 k-points, 2 steps) to 23 s (18 k-points, 12 steps) on 16 vCPUs (AMD EPYC), summing to 71 s.", "r²SCAN+rVV10 single point with band energies, 3 runs (44 atoms, 24 k-points): from 9 s (bands at 16 k-points) to 27 s (bands at 75 k-points) on 16 vCPUs (AMD EPYC), summing to 45 s.", "Together these used 40 vCPU-minutes."]}}